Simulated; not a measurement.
{"formula": "CaZn2Sb2", "space_group": "P-3m1", "property": "point defect", "of": {"defect": "Ho on Ca's site"}, "method": {"name": "r²SCAN+rVV10 supercell at one k-point, searched from several starting structures in PBEsol, corrected for its size, and set against HSE06's band edges, with the 4f electrons of Ho held in the core, as many as Ho³⁺ has", "program": "VASP 6.6.1, with our DFT code for the band edges and the permittivity, and pydefect 0.10.1 for the correction", "known_error": "This sort of defect wasn't checked systematically, but donors' levels deeper than 0.1 eV were 0.4 eV from measured ones on average, and anion vacancies' 0.6 eV; any level at which the 4f shell of Ho gains or loses an electron is missing, and so is any charge that needs one; formation energies were 0.5 eV off for Schottky and Frenkel pairs, nearly all in halides, and a like calculation of neutral oxygen vacancies was 0.8 eV off."}, "notes": ["Only the nearest neighbours are listed, so longer bonds may be left out.", "The remaining notes are on the crystal's structure and ground state.", "With spin–orbit coupling a gap in r²SCAN+rVV10 is usually too narrow, so it needn't be nearer the real one than the gap without."], "caution": "Some of these results are doubtful; see the notes after them.", "structure": {"cell": {"a": 4.42, "c": 7.413}, "sites": [["Ca", "1a", 0, 0, 0], ["Zn", "2d", "1/3", "2/3", 0.3684], ["Sb", "2d", "1/3", "2/3", 0.7422]], "relaxed_in": "r²SCAN+rVV10", "starting_structure": "a measured one from the Crystallography Open Database"}, "values": {"host_band_gap_eV": 0.5, "stable_charges": [1, 0], "further_charges_may_be_stable": true, "transition_levels": [{"charges": "+1/0", "above_valence_band_eV": 0.5, "below_conduction_band_eV": 0.01, "kind": "shallow donor"}], "formation_energy_with_fermi_level_at_valence_band_top_eV": {"+1": 0.39, "0": 0.89}, "formation_energy_with_fermi_level_in_mid_gap_eV": 0.64, "growth_for_these_energies": {"favours_the_defect": "most", "chemical_potentials_from_elements_at_0_K_eV": {"Ho": -2.64, "Ca": -2.54}, "in_equilibrium_with": ["solid ZnSb from the Materials Project", "solid HoSb from the Materials Project", "solid HoZn₁₁ (structure by analogy)"]}}, "ground_state": {"method": "r²SCAN+rVV10", "program": "our DFT code", "energy_above_hull_meV_per_atom": 0, "magnetic_order": "none"}, "notes_on_the_results": {"notes": ["Charges from +1 to −1 were calculated, in a supercell of 50 atoms whose images lie 10.7 Å apart. There, at one mean-value k-point, away from Γ, VASP relaxed ten defect structures with PBEsol, and then, with r²SCAN+rVV10, the best at each charge that the defect held. A relaxation stops, often at its first step in the second functional, once it is predicted to gain under 4 meV more in the first or 8 meV in the second, and that gain is counted. One that runs out of steps may have up to 50 meV left. The size correction (after Kumagai and Oba) uses a static permittivity of 19 to 22 by axis, from our DFT code's perturbation theory with r²SCAN. That functional gives this crystal a direct gap of only 0.16 eV, so the permittivity is a rough one, from a coarse k-mesh that avoids the points of high symmetry.", "Aligned by the mean electrostatic potential, HSE06's valence-band top lies 0.13 eV below r²SCAN+rVV10's, and its conduction-band bottom 0.24 eV above r²SCAN+rVV10's, whose gap is 0.14 eV with the supercell's settings. Spin–orbit coupling is left out, and may narrow that gap by up to a few tenths of an eV. Unless it is said below, a deep level stays put while those edges move, so its depth changes by that edge's shift.", "The level (+1/0) is shallow: no deeper state of its electron was found by a search that began in PBEsol, and a hydrogen-like model with a calculated band mass of 0.17 free-electron masses binds it by under 0.01 eV.", "At a charge of +1, it has 6 Sb at 3.11 to 3.15 Å and 6 Zn at 3.71 to 3.74 Å, where Ca had 6 Sb at 3.19 Å and 6 Zn at 3.74 Å.", "The 4f electrons of Ho are held in the core, so any band edge, level or trapping that they would bring is left out. At a charge of −1 the extra electrons spread widely from each of the search's usual starting structures that settled in PBEsol, whose conduction band lies too low. So four distorted starting structures were relaxed again at a k-point where that band lies 0.48 eV higher. None gave a settled structure with those electrons localised in the gap. A DX centre isn't ruled out.", "The remaining notes are on the crystal's structure and ground state.", "In r²SCAN+rVV10, a gap as narrow as this crystal's is often half the real one, or less."]}, "run_times": {"this_property": ["Our DFT code, r²SCAN single point, 2 runs (5 atoms): 6 s (75 k-points) and 7 s (375 k-points) on 4 vCPUs (AMD EPYC).", "Our DFT code, r²SCAN single point with band energies, 3 runs (5 atoms, 240 k-points): from 7 s (bands at 3 k-points) to 18 s (bands at 139 k-points) on 4 vCPUs, summing to 33 s.", "Our DFT code, HSE06 single point (5 atoms, 144 k-points): 20 s on 16 vCPUs (AMD EPYC).", "Our DFT code, HSE06 single point with band energies (5 atoms, 144 k-points, bands at 4 k-points): 43 s on 16 vCPUs (AMD EPYC).", "Our DFT code, r²SCAN single point with band energies (5 atoms, 196 k-points, bands at 4 k-points): 7 s on 4 vCPUs (AMD EPYC).", "Our DFT code, r²SCAN DFPT permittivity and Born charges with their ground state (5 atoms, 75 k-points): 2.3 min on 4 vCPUs (AMD EPYC).", "Our DFT code, r²SCAN DFPT Γ-point phonons with their ground state (5 atoms, 75 k-points): 4.5 min on 4 vCPUs (AMD EPYC).", "pydefect, finite-size charge corrections, 9 runs: 2 to 3 s each on 4 vCPUs (AMD EPYC), summing to 19 s.", "Its runs, timed or not, include those on the perfect crystal, and any on an element, but not those behind its hull of competing phases."]}}